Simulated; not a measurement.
{"formula": "BaUP2S8", "space_group": "P4_2/mbc", "property": "lattice thermal conductivity", "of": {"temperature_K": 300}, "method": {"name": "the phonons' Boltzmann equation with three-phonon, four-phonon and isotope scattering but none by spins, and wave-like tunnelling between branches, on forces from r²SCAN+rVV10", "program": "The DFT code, phono3py 4.13 and FourPhonon 1.3, with our own scripts for the force constants", "known_error": "In our test of r²SCAN near 300 K on 44 crystals that are bonded in three dimensions, it lay typically 13% above single crystals' measured values and 50% above polycrystals', and one in ten was off by a factor of 2. None of those was a metal or a magnet, or held hydrogen."}, "notes": ["The crystal is taken as perfectly ordered, and any mixing of its elements on one kind of site, as in a solid solution, would usually lower the conductivity, and greatly if their masses differ widely.", "The conductivity is a mean over directions, for the perfect lattice as it is at 0 K, whether or not that survives to this temperature.", "The force constants were fitted to the forces in 16 randomly displaced supercells, with Born charges found by perturbation theory with PBEsol+U, on the crystal as relaxed in that, with a U of 4 eV on uranium.", "The strongest bonds set the cubic forces' share, which says little of a loosely held atom.", "The carriers' medians are weighted by the heat that each mode carries, and that of the free path needn't be the product of the other two. These medians follow whichever modes still carry the heat, so more scattering can raise them.", "Branches are counted from the lowest at each wavevector.", "The phonons' mesh has 125 wavevectors, and a listed mode's share of the heat is that of all its equivalent wavevectors together. The modes nearest Γ also stand for the longer waves that the mesh misses, so their shares, and those of the lowest frequencies, depend on the mesh.", "Tunnelling between branches is in the conductivity, and is left out of the shares of the heat and of the medians.", "An element's sites are numbered in the order in which the structure lists them.", "The heat capacity and the diffusivity too are the vibrations' alone.", "Wavevectors q are in the reciprocal axes of the conventional cell.", "The vibrations are calculated without spin–orbit coupling, which can shift them with such heavy atoms.", "The remaining notes are on the crystal's structure and ground state.", "A partly filled 5f shell has several states in r²SCAN, and a calculation can end in one that is up to 0.1 eV per atom above the lowest, with another gap and another ranking of the magnetic orders.", "The ground state's moments on uranium are the spins alone, without the orbital moments that spin–orbit coupling brings. The real moments on uranium, and their order, may be quite different, or they may vanish.", "r²SCAN puts the filled 5f levels of uranium too high and the empty ones too low, so the real gap may be much wider than r²SCAN's.", "With spin–orbit coupling a gap in r²SCAN+rVV10 is usually too narrow, so it needn't be nearer the real one than the gap without.", "r²SCAN+rVV10 can choose the wrong magnetic order, or give one to a crystal that really has none."], "caution": "Some of these results are doubtful; see the notes after them.", "structure": {"cell": {"a": 11.214, "c": 9.692}, "sites": [["Ba", "4d", 0, 0.5, 0.25], ["U", "4b", 0, 0, 0.25], ["P", "8h", 0.0369, 0.2305, 0], ["S", "8h", 0.1343, 0.0747, 0], ["S", "8h", 0.1395, 0.3764, 0], ["S", "16i", 0.0696, 0.7743, 0.1727]], "relaxed_in": "r²SCAN+rVV10", "starting_structure": "a calculated one from the Materials Project"}, "values": {"conductivity_W_per_m_K": 1.7, "conductivity_by_axis_W_per_m_K": {"a": 1.4, "b": 1.4, "c": 2.2}, "isotopically_pure_conductivity_W_per_m_K": 1.7, "conductivity_in_100_nm_grains_W_per_m_K": 1.0, "conductivity_by_axis_within_one_100_nm_grain_W_per_m_K": {"a": 0.86, "b": 0.86, "c": 1.4}, "frequency_below_which_heat_is_carried_in_100_nm_grains_cm-1": {"50%": 32, "90%": 72}, "percent_of_heat_by_the_lowest_three_branches_in_100_nm_grains": 54, "lattice_thermal_diffusivity_mm2_per_s": 1.2, "isochoric_heat_capacity_MJ_per_m3_K": 1.41, "heat_carriers": {"median_free_path_nm": 48, "median_speed_km_per_s": 1.8, "median_lifetime_ps": 24, "percent_of_heat_capacity_that_carries_half_the_heat": 0.47}, "frequency_below_which_heat_is_carried_cm-1": {"50%": 29, "90%": 60}, "percent_of_heat_by_frequency_cm-1": {"0 to 10": 5, "10 to 20": 19, "20 to 30": 30, "30 to 40": 28, "40 to 50": 6, "50 to 60": 3, "60 to 70": 4, "70 to 80": 1, "80 to 90": 1, "over 90": 5}, "percent_of_heat_by_branch": {"1": 24, "2": 22, "3": 15, "4": 9, "5": 14, "6": 2, "7 to 144": 14}, "modes_that_carry_the_most_heat": [{"branch": 5, "at": "q = (0, 0, 1/5)", "equivalent_wavevectors": 2, "frequency_cm-1": 31, "speed_km_per_s": 4.3, "lifetime_ps": 56, "percent_of_heat": 7.4}, {"branch": 4, "at": "q = (1/5, 0, 1/5)", "equivalent_wavevectors": 8, "frequency_cm-1": 33, "speed_km_per_s": 3.6, "lifetime_ps": 22, "percent_of_heat": 6.3}, {"branch": 3, "at": "q = (1/5, 0, 0)", "equivalent_wavevectors": 4, "frequency_cm-1": 20, "speed_km_per_s": 3.3, "lifetime_ps": 42, "percent_of_heat": 5.5}, {"branch": 1, "at": "q = (1/5, 0, 0)", "equivalent_wavevectors": 4, "frequency_cm-1": 10, "speed_km_per_s": 1.6, "lifetime_ps": 160, "percent_of_heat": 4.8}, {"branch": 3, "at": "q = (1/5, 1/5, 0)", "equivalent_wavevectors": 4, "frequency_cm-1": 27, "speed_km_per_s": 3.0, "lifetime_ps": 44, "percent_of_heat": 4.3}, {"branch": 2, "at": "q = (1/5, 0, 0)", "equivalent_wavevectors": 4, "frequency_cm-1": 10, "speed_km_per_s": 1.7, "lifetime_ps": 110, "percent_of_heat": 4.1}, {"branch": 2, "at": "q = (1/5, 0, 1/5)", "equivalent_wavevectors": 8, "frequency_cm-1": 19, "speed_km_per_s": 2.1, "lifetime_ps": 34, "percent_of_heat": 3.6}, {"branch": 1, "at": "q = (1/5, 0, 1/5)", "equivalent_wavevectors": 8, "frequency_cm-1": 15, "speed_km_per_s": 1.6, "lifetime_ps": 54, "percent_of_heat": 3.4}], "heat_capacity_weighted_anharmonic_linewidth_percent_of_frequency": 2.1, "cubic_forces_at_classical_thermal_displacements_percent_of_harmonic": 17, "four_phonon_percent_of_heat_carrying_phonons_scattering": 7, "tunnelling_percent_of_conductivity": 8}, "ground_state": {"method": "r²SCAN+rVV10", "program": "dft", "energy_above_hull_meV_per_atom": 0, "magnetic_order": "ferromagnetic", "kind_of_order_is_decided_in_this_method": false}, "notes_on_the_results": {"notes": ["The forces are those of the ferromagnetic state that was calculated, at 0 K. Its spins then have less symmetry than the crystal, so the fit averages the force constants over their domains, and misses the harmonic forces by 0.7%. Heat that the spins carry is left out, and so is their scattering of phonons. That scattering would lower the lattice's part, above all where the spins are disordered. In our test at 300 K, MnF₂, MnO and MnTe, and NiO and Fe₂O₃ with a U, came out at 0.7 to 1.4 times their measured conductivities, but Cr₂O₃ at 3.4 times.", "The conductivity would be 8% higher without four-phonon scattering, and unchanged in the relaxation-time approximation.", "Our own correction for the longest sound waves, which phono3py's mesh samples poorly, gives 18% of the conductivity.", "The grains' walls are taken to scatter every phonon. The conductivity in grains includes 0.13 W/(m K) of tunnelling, which was calculated again with the walls' scattering added to the modes' widths. The values by axis within one grain include tunnelling.", "Tunnelling isn't calculated again for the mean values without four-phonon scattering and with one isotope of each element, but is held at 0.13 W/(m K).", "By the fitted force constants, the lowest optical mode at Γ is 30 cm⁻¹, moving the atoms mostly perpendicular to c, with 40% of its kinetic energy on U, 29% on S (11% on S3) and 26% on Ba; and the lowest mode of the waves that double the cell, at X, is 22 cm⁻¹, moving the atoms mostly perpendicular to c, with 37% of its kinetic energy on U, 33% on S (15% on S3) and 23% on Ba. Under 40 cm⁻¹ the fit can be off by tens of cm⁻¹, and can hide a weak instability. A mode can be low because its atoms are heavy, so these shares needn't show which atom is held most loosely.", "The fitted force constants give no imaginary phonon.", "Its stability wasn't tested further by a spectrum from frozen waves.", "The remaining notes are on the crystal's structure and ground state.", "A distortion to a lower symmetry shifts atoms by up to 0.02 Å, which is averaged out in the structure that is given.", "The ground state's band edges weren't searched for again with spin–orbit coupling, so its gap with that may be too wide."]}, "run_times": {"this_property": ["Drawing of randomly displaced supercells: 8 s on 4 vCPUs (Intel Xeon).", "r²SCAN+rVV10 single point, 14 runs (spin-polarised): from 14 min (384 atoms, 1 k-point) to 77 min (480 atoms, 2 k-points) on 32 vCPUs, summing to 7.6 h.", "r²SCAN+rVV10 single point, 6 runs (1 k-point, spin-polarised): from 5.9 min (288 atoms) to 56 min (384 atoms) on 16 vCPUs, summing to 2.3 h.", "PBEsol+U single point, with its SCF unconverged (96 atoms, 4 k-points, spin-polarised): 11 min on 16 vCPUs (Intel Xeon).", "PBEsol+U single point (96 atoms, 4 k-points, spin-polarised): 14 min on 32 vCPUs (Intel Xeon).", "PBEsol+U single point, 2 runs (spin-polarised): 2.5 min (96 atoms, 4 k-points) and 3.1 min (48 atoms, 36 k-points) on 16 vCPUs (Intel Xeon).", "PBEsol+U search for the lowest filling of the orbitals (96 atoms, 2 k-points, spin-polarised, light settings): 35 min on 16 vCPUs (Intel Xeon).", "PBEsol+U relaxation, 2 runs (96 atoms, spin-polarised): 18 min (16 k-points, 2 steps) and 24 min (4 k-points, 11 steps) on 16 vCPUs (AMD EPYC).", "PBEsol+U single point with band energies, 2 runs (48 atoms, 36 k-points, spin-polarised): 3.5 min (bands at 16 k-points) and 7.7 min (bands at 47 k-points) on 16 vCPUs (AMD EPYC).", "PBEsol+U DFPT permittivity and Born charges with their ground state (48 atoms, 3×3×3 k-mesh, 4×4×4 k-mesh for the field's response in a reduced basis, spin-polarised): 33 min on 32 vCPUs (Intel Xeon).", "phono3py and FourPhonon, phonon Boltzmann transport with three-phonon scattering and randomly sampled four-phonon processes, after a fit of force constants to given forces (48 atoms, 125 three-phonon q-points): 6.2 min on 16 vCPUs (AMD EPYC).", "Together these used 333 vCPU-hours."]}}